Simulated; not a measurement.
{"formula": "Bi2O3", "space_group": "P-42_1c", "property": "point defect", "of": {"defect": "Mg on Bi's site"}, "method": {"name": "r²SCAN supercell at one k-point, searched from several starting structures in PBEsol, corrected for its size, and set against HSE06's band edges", "program": "VASP 6.6.1, with our DFT code for the band edges and the permittivity, and pydefect 0.10.1 for the correction", "known_error": "Twenty-four acceptors' levels were 0.26 eV from measured ones on average, and mostly too deep; formation energies were 0.5 eV off for Schottky and Frenkel pairs, nearly all in halides, and a like calculation of neutral oxygen vacancies was 0.8 eV off."}, "notes": ["Charges from +3 to −1 were calculated, in a supercell of 60 atoms whose images lie 9.7 Å apart. There, at one mean-value k-point, away from Γ, VASP relaxed 16 defect structures with PBEsol, and then, with r²SCAN, the best at each charge that the defect held. A relaxation stops, often at its first step in the second functional, once it is predicted to gain under 4 meV more in the first or 8 meV in the second, and that gain is counted. One that runs out of steps may have up to 50 meV left. The size correction (after Kumagai and Oba) uses a static permittivity of 19 to 42 by axis.", "The band edges are HSE06's, by our DFT code, 2.7 eV apart. Aligned by the mean electrostatic potential, HSE06's valence-band top lies 0.48 eV below r²SCAN's, and its conduction-band bottom 0.14 eV above r²SCAN's, whose gap is 2.05 eV with the supercell's settings. These values leave out spin–orbit coupling, which narrows the ground state's gap by 0.17 eV. Unless it is said below, a deep level stays put while those edges move, so its depth changes by that edge's shift.", "This Mg has no valence electron left to give once the defect's charge is −1, so at +1 the further holes are on the host's atoms. Only the nearest neighbours are listed, so longer bonds may be left out.", "The remaining notes are on the crystal's structure and ground state.", "A real form can lie above another if it is made at high pressure or temperature. DFT can also misrank two forms, as r²SCAN puts rutile above anatase, and hcp Co above bcc.", "With spin–orbit coupling a gap in r²SCAN is usually too narrow, so it needn't be nearer the real one than the gap without."], "caution": "Some of these results are doubtful; see the notes after them.", "values": {"stable_charges": null, "transition_levels": null, "formation_energy_with_fermi_level_at_valence_band_top_eV": null, "formation_energy_with_fermi_level_in_mid_gap_eV": null}, "structure": {"cell": {"a": 7.851, "c": 5.637}, "sites": [["Bi", "8e", 0.0271, 0.2586, 0.243], ["O", "4d", 0, 0.5, 0.4018], ["O", "8e", 0.1794, 0.2111, 0.5467]], "relaxed_in": "r²SCAN", "starting_structure": "a measured one from the Crystallography Open Database"}, "ground_state": {"method": "r²SCAN", "program": "our DFT code", "energy_above_hull_meV_per_atom": 8, "magnetic_order": "none"}, "notes_on_the_results": {"notes": ["The defect's levels aren't settled, since at a charge of +3 the whole cell rearranged. Started from the same rearrangement, the perfect supercell gains nothing that matters in PBEsol, so the rearrangement is the defect's own, and reaches too far for this cell.", "The study goes on without counting those runs of the defect, so none of the numbers below is settled. As the Fermi level rises through the gap, the defect's charge goes from +1 to 0, then −1. (+1/0) isn't settled: it comes out 0.46 eV above the valence-band top and 2.22 eV below the conduction-band bottom, but would move towards the trapped hole's level by as much as that one is too deep. The crossing (+1/−1) doesn't depend on that, and lies 0.59 eV above the valence-band top. (0/−1) lies 0.73 eV above the valence-band top and 1.95 eV below the conduction-band bottom: its hole traps itself on and around one O (one with 2 Bi and 1 Mg neighbours). That comes from the closed shell's own orbital, counted from the band edge, which avoids the self-interaction that spreads such a carrier. This level moves with that edge, so HSE06's shift is no part of its depth. In our tests a carrier that spreads this far over its neighbours came out 0.2 to 0.3 eV too deep in a cell of the usual size. A missing state could only deepen the acceptor level.", "At a charge of −1, it has 4 O at 1.96 to 2.06 Å, where Bi had 4 O at 2.11 to 2.38 Å, and lies 0.4 Å off the site. At a charge of +1, it has 6 O at 2.02 to 2.20 Å, where Bi had 4 O at 2.11 to 2.38 Å, and lies 0.7 Å off the site, and one O atom has moved 1.7 Å off its site, and two O have formed a bond of 1.48 Å. At a charge of 0 the defect has the trapped hole. 27% of its orbital is on one O, with 21% on one Bi and 21% on another O, up to 4.4 Å away. The first O's bond to Mg, of 2.00 Å, lengthens by 0.12 Å, and its 2 bonds to Bi, of 2.22 to 2.28 Å, change by between −0.03 and +0.08 Å. The O moves 0.25 Å relative to those neighbours.", "Formation energy, not settled: 1.45 eV with the Fermi level in mid-gap (1.61 eV at the valence-band top and 0.12 eV at the conduction-band bottom), under the conditions of growth that favour the defect most, with chemical potentials, counted from the elements at 0 K, of −4.85 eV for Mg and −1.54 eV for Bi, in equilibrium with O₂ gas at 1000 K and 1 bar and solid MgO from the Materials Project.", "At a charge of 0 the defect can capture an electron from the conduction-band bottom, which frees 1.95 eV. Its luminescence isn't settled, since its levels aren't, so these numbers are only for information. The atoms then move, by 4.9 amu^½ Å in mass-weighted distance, and give 0.80 eV to phonons, so the emission peaks at 1.15 eV. Of that relaxation, 0.23 eV is the correction for the cell's size, mostly for the ions' polarisation beyond it. The motion and its forces are only those within the cell. By the forces that set off that motion, the phonons' mean energy is 51 meV, and so the Huang–Rhys factor is 16. That makes the band 0.47 eV wide at half its height in the cold, and 0.55 eV at 300 K. The two states' parabolas cross 0.42 eV up, which is the classical barrier to capture without light. Any error in HSE06's gap passes into these energies.", "At a charge of +3 at least one starting structure didn't settle, or rearranged the whole cell, and is left out.", "These further numbers aren't settled. A state at a charge of +3 isn't counted, since the whole cell rearranged. If it is counted, then by r²SCAN's own states, at +3, +2, +1 and −1, without the trapped one, (+3/−1) lies 0.94 eV above the valence-band top.", "The remaining notes are on the crystal's structure and ground state.", "The crystal lies 8 meV per atom above another structure of this formula, a measured one (COD 1526458) in space group P2_1/c.", "Without spin–orbit coupling, a wide gap in r²SCAN of an oxide of Bi is typically within about 10% of the measured edge of absorption."]}, "run_times": {"this_property": ["Our DFT code, r²SCAN single point (20 atoms, 24 k-points): 14 s on 4 vCPUs (AMD EPYC).", "Our DFT code, HSE06 single point (20 atoms, 36 k-points): 66 s on 16 vCPUs (AMD EPYC).", "Our DFT code, r²SCAN single point with band energies (20 atoms, 54 k-points, bands at 4 k-points): 16 s on 4 vCPUs (AMD EPYC).", "Our DFT code, r²SCAN DFPT Γ-point phonons, permittivity and Born charges with their ground state (20 atoms, 48 k-points, further k-points of its own for the field's response): 80 s on 16 vCPUs (AMD EPYC).", "pydefect, finite-size charge corrections, 26 runs: 2 to 4 s each on 4 vCPUs, summing to 58 s.", "Its runs, timed or not, include those on the perfect crystal, and any on an element, but not those behind its hull of competing phases."]}}